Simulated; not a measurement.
{"formula": "Eu3RuO7", "space_group": "Cmcm", "property": "altermagnetism and spin splitting", "method": {"name": "r²SCAN", "program": "dft", "known_error": "Its classing of a given order agreed with a second analysis for all 137 antiferromagnets in our tests, so it is as sure as the calculated order and structure."}, "notes": ["These values belong to the calculated collinear order, which may well not be the real one, and another order would have others.", "The remaining notes are on the crystal's structure and ground state.", "r²SCAN puts Eu's filled 4f levels too high, which narrows the gap of a compound of divalent Eu or closes it, and its volume can be 5% too small. It also binds trivalent Eu too weakly, by about 0.6 eV for each Eu atom beyond its usual error, in our test against measurement.", "Beside the open 4f shell of trivalent Ce, Eu or Yb, the gap in r²SCAN usually opens at the 4f levels, and was 4 to 8 times too narrow in our tests on five oxides.", "r²SCAN can choose the wrong magnetic order, or give one to a crystal that really has none."], "caution": "The crystal's structure or ground state is in some doubt; see the notes after the results.", "structure": {"cell": {"a": 10.734, "b": 7.251, "c": 7.468}, "sites": [["Eu", "4a", 0, 0, 0], ["Eu", "8g", 0.2261, 0.3017, 0.25], ["Ru", "4b", 0, 0.5, 0], ["O", "4c", 0, 0.4172, 0.25], ["O", "8g", 0.1309, 0.0279, 0.25], ["O", "16h", 0.1263, 0.3118, 0.539]], "relaxed_in": "r²SCAN", "starting_structure": "a measured one from the Crystallography Open Database"}, "values": {"is_altermagnet": false, "largest_spin_moment_within_a_sphere_μB": 6.01, "best_other_order_less_best_altermagnet_meV_per_magnetic_atom": -7.0}, "ground_state": {"method": "r²SCAN", "program": "dft", "energy_above_hull_meV_per_atom": 0, "magnetic_order": "antiferromagnetic"}, "notes_on_the_results": {"notes": ["In the calculated order, Ru spins are parallel out to 3.73 Å, and opposed in all of the Ru–Ru pairs at 6.48 Å and in none at 7.25 Å. In the calculated order, Eu spins are opposed in all of the Eu2–Eu2 pairs at 3.66 Å and in none of the Eu1–Eu1 pairs at 3.73 Å. An element's sites are numbered as they come in the structure. The real crystal's pattern can be another.", "It isn't an altermagnet, since a translation takes one spin's atoms to the other's, which makes the two spins' bands the same at every k-point. Of the orders that were searched, the best altermagnet lies 7 meV per Eu or Ru atom higher. That compares the best order of each sort on the structure and k-points of the search's rougher runs, and so leaves out what each gains by relaxing.", "The remaining notes are on the crystal's structure and ground state.", "Its Eu has a moment of about 6 μB, which marks it as trivalent, or nearly so. The real trivalent ion has no moment in its ground state, since its orbital moment, which is left out here, cancels its spin. r²SCAN also puts its one empty majority-spin 4f level at or just above the Fermi level, which closes any real gap or makes it far too narrow.", "The ground state leaves out spin–orbit coupling, which is strong on Ru, and can change or remove the moments, and with them the order and any gap."]}}